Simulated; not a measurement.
{"formula": "AcBO3", "space_group": "Pnma", "property": "refractive index and optical absorption", "method": {"name": "r²SCAN by independent particles, moved to HSE06's gap, without excitons, local fields, phonons or spin–orbit coupling", "program": "dft", "known_error": "In our tests on 54 crystals with direct gaps over 1.2 eV, it missed the refractive index measured below the gap by 3% on average, while Abbe numbers were about a quarter too high, and absorption near the edge was often only half the measured."}, "notes": ["The onsets share the error of HSE06's gap. In our tests on 19 crystals other than halides to which it gave over 6 eV, HSE06 missed the measured gap, mostly an edge of absorption, by 0.65 eV on average, and was usually too narrow.", "The remaining notes are on the crystal's structure and ground state.", "The gap in r²SCAN is typically 20 to 30% too narrow, by our tests."], "structure": {"cell": {"a": 6.106, "b": 5.215, "c": 8.501}, "sites": [["Ac", "4c", 0.2443, 0.25, 0.0842], ["B", "4c", 0.0824, 0.25, 0.7406], ["O", "4c", 0.0951, 0.25, 0.5793], ["O", "8d", 0.0856, 0.022, 0.8223]], "relaxed_in": "r²SCAN", "starting_structure": "a guess, made by putting other elements into another crystal's structure, and relaxing or resizing it with learned potentials"}, "values": {"refractive_index_at_long_wavelengths": 1.8, "electronic_permittivity": 3.25, "refractive_index_at_589_nm": 1.82, "refractive_index_at_589_nm_by_polarisation": {"along a": 1.78, "along b": 1.84, "along c": 1.84}, "birefringence_at_long_wavelengths": 0.065, "birefringence_at_589_nm": 0.068, "abbe_number": 64, "onset_of_direct_absorption_at_1_per_μm_eV": 7.04, "onset_above_band_gap_eV": 0.39, "onset_of_direct_absorption_at_10_per_μm_eV": 7.96, "direct_absorption_at_589_nm_per_μm": 0, "efficiency_of_an_ideal_solar_cell_0.5_μm_thick_by_direct_absorption_percent": 0.0}, "ground_state": {"method": "r²SCAN", "program": "dft", "energy_above_hull_meV_per_atom": 0, "magnetic_order": "none"}, "notes_on_the_results": {"notes": ["Every transition is moved up by 1.01 eV, which makes the least direct gap 6.65 eV, as in HSE06. That is also its band gap.", "The transition across r²SCAN's least direct gap, at Γ, is forbidden or nearly so: its Kane energy 2|p|²/m is under 0.01 eV. The first transition at that point whose mean Kane energy is 1 eV or more lies 0.35 eV higher.", "Direct absorption that is under 1 per μm, but can still matter in a thick piece, begins at the least direct gap of 6.65 eV.", "Some polarisation reaches 1 per μm at 6.99 eV, and at 7.61 eV all of them do, a spread of 0.62 eV. By axis, it is first reached at 7.61 eV along a, 6.99 eV along b and 7.49 eV along c.", "Up to 14 eV, the mean ε₂, smoothed by 0.1 eV, has a peak of 6.2 at 11.0 eV."]}, "run_times": {"this_property": ["HSE06 single point with band energies (20 atoms, 24 k-points, bands at 3 k-points): 29 s on 16 vCPUs (Intel Xeon).", "r²SCAN single point with independent-particle optics, 2 runs (20 atoms, 72 k-points): 17 s (1 k-point for the optics, 89 empty bands) and 16 min (111 empty bands, k·p interpolation between the k-points) on 4 vCPUs.", "Together these used 72 vCPU-minutes."]}}